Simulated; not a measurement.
{"formula": "Sn6Sb2AsTe3", "space_group": "C2/m", "property": "Mössbauer parameters", "of": {"nucleus": "119Sn"}, "method": {"name": "r²SCAN+rVV10", "program": "dft", "known_error": "In our tests its isomer shifts missed 27 measured ones by 0.12 mm/s on average, and its splittings were typically a quarter off, and too large for tin(II)."}, "notes": ["The parameters are for atoms at rest. Velocities are for the γ ray of 23.87 keV. The splitting has the sign of eQVzz, for the excited level's tabulated quadrupole moment Q of −132 mb (Stone, IAEA, INDC(NDS)-0833, 2021). A site's number counts its element's sites in the structure's order.", "The isomer shift is against CaSnO₃ or SnO₂, from the density at the nucleus by a straight line that is fitted to the measured shifts of 27 sites. How well it ranks similar crystals hasn't been tested.", "Spin–orbit coupling is left out, which can move the gradients at and beside Sn, Sb and Te. In our tests it moved some heavy elements' by next to nothing, and Bi's in Bi₂Se₃ by over half."], "values": {"sites": {"Sn1": {"isomer_shift_mm_per_s": 2.93, "quadrupole_splitting_mm_per_s": -0.27, "Vzz_1e21_V_per_m2": 3.25, "asymmetry": 0.16, "Vzz_axis": "along its bonds to As and Te"}, "Sn2": {"isomer_shift_mm_per_s": 2.9, "quadrupole_splitting_mm_per_s": -0.33, "Vzz_1e21_V_per_m2": 3.89, "asymmetry": 0.4, "Vzz_axis": "towards a neighbouring Te"}}, "mean_isomer_shift_mm_per_s": 2.91}, "structure": {"cell": {"a": 7.485, "b": 12.908, "c": 7.561, "beta": 108.68}, "sites": [["Sn", "4i", 0.2421, 0, 0.7661], ["Sn", "8j", 0.2352, 0.1594, 0.23], ["Sb", "4g", 0, 0.3342, 0], ["As", "2a", 0, 0, 0], ["Te", "2d", 0, 0.5, 0.5], ["Te", "4h", 0, 0.1699, 0.5]], "relaxed_in": "r²SCAN+rVV10", "starting_structure": "a calculated one from the Alexandria database"}, "ground_state": {"method": "r²SCAN+rVV10", "program": "dft", "energy_above_hull_meV_per_atom": 38, "magnetic_order": "none"}, "notes_on_the_results": {"notes": ["At Sn1, a coarser mesh of k-points changes the quadrupole splitting by 0.04 mm/s.", "At Sn2, a coarser mesh of k-points changes the quadrupole splitting by 0.02 mm/s.", "By Löwdin's projections, Sn1's valence shell holds 1.72 s and 2.14 p electrons, of which the p orbital along the axis of Vzz holds 0.68 electrons, and the two across it 0.73 each on average; Sn2's valence shell holds 1.71 s and 2.16 p electrons, of which the p orbital along the axis of Vzz holds 0.69 electrons, and the two across it 0.73 each on average. These counts move charge from anions to cations, so they compare only between sites with like neighbours, and to about 0.03 electron. In our tests an imbalance of under 0.2 electron followed the gradient poorly. In a few test crystals an s electron was worth about +3.6 mm/s of shift, and a p electron −0.4."]}, "run_times": {"this_property": ["r²SCAN+rVV10 single point with electric field gradients, 2 runs (12 atoms): 20 s (256 k-points) and 38 s (576 k-points) on 16 vCPUs.", "r²SCAN+rVV10 single point (12 atoms, 256 k-points): 20 s on 16 vCPUs (AMD EPYC).", "Together these used 21 vCPU-minutes."]}}